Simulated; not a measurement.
{"formula": "MgRuAs", "space_group": "P-62m", "property": "plasma frequency and Fermi velocity", "method": {"name": "r²SCAN", "program": "The DFT code and BoltzTraP2 26.3.1", "known_error": "In our tests on 28 metals, its plasma frequencies missed the measured ones by 13% in the median and were mostly too high, most of all in the magnets Fe and FeSn, at 1.7 and 2.6 times the measured."}, "notes": ["BoltzTraP2 interpolated the bands from 1950 irreducible k-points. The sums over the Fermi surface are at 300 K, without spin–orbit coupling. The plasma frequency is Drude's, unscreened. All electrons are taken to have one mean free path λ, which isn't calculated. Correlations that make electrons heavier are left out."], "caution": "The crystal's structure or ground state is in some doubt; see the notes after the results.", "values": {"plasma_frequency_eV": 2.89, "rms_fermi_velocity_1e5_m_per_s": 4.3, "resistivity_times_mean_free_path_1e-16_ohm_m2": 26.8, "lowest_plasma_frequency_eV": 1.9, "highest_plasma_frequency_eV": 4.21, "resistivity_times_mean_free_path_along_best_axis_1e-16_ohm_m2": 12.9, "resistivity_times_mean_free_path_along_worst_axis_1e-16_ohm_m2": 58.4}, "structure": {"cell": {"a": 6.702, "c": 3.605}, "sites": [["Mg", "3f", 0.4017, 0, 0], ["Ru", "3g", 0.749, 0, 0.5], ["As", "1a", 0, 0, 0], ["As", "2d", "1/3", "2/3", 0.5]], "relaxed_in": "r²SCAN", "starting_structure": "a calculated one from the Alexandria database"}, "ground_state": {"method": "r²SCAN", "program": "dft", "energy_above_hull_meV_per_atom": 81, "magnetic_order": "none"}, "notes_on_the_results": {"notes": ["The plasma frequency is 1.90 eV in the ab plane and 4.21 along c, with a root mean square of 2.89. On their own k-mesh, these sums have 0.27 states per eV and atom at the Fermi level.", "The resistivity times λ is 58.4 × 10⁻¹⁶ Ω m² in the ab plane and 12.9 along c, with a harmonic mean of 26.8.", "The remaining notes are on the crystal's structure and ground state.", "Another structure of this formula, one from Alexandria in space group P4/nmm, lies 25 meV per atom below the crystal."]}, "run_times": {"this_property": ["r²SCAN single point with band energies, 2 runs (9 atoms, 396 k-points): 22 s (bands at 56 k-points) and 31 s (bands at 140 k-points) on 4 vCPUs (Intel Xeon).", "r²SCAN single point with band energies, 7 runs (9 atoms, 396 k-points): from 6 s (bands at 312 k-points) to 73 s (bands at 1,950 k-points) on 16 vCPUs, summing to 2.6 min.", "BoltzTraP2, band interpolation and Boltzmann transport, 5 runs (9 atoms, 6 bands): from 3 s (140 irreducible k-points) to 33 s (1,950 irreducible k-points) on 4 vCPUs (Intel Xeon), summing to 55 s.", "Together these used 49 vCPU-minutes."]}}